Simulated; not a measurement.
{"formula": "V6WFe5", "space_group": "Immm", "property": "Bader charges", "method": {"name": "r²SCAN, with Bader's analysis of the density", "program": "our DFT code", "known_error": "In our tests on over 100 crystals, our DFT code's and VASP's mean charges of an element differed by 0.01 e in the median, and by about 0.3 e at most, in perchlorates, where our DFT code's match a calculation with all the electrons."}, "notes": ["Sites are numbered by element in the order of the structure's list, and are given only where an element's atoms differ by 0.05 e or more.", "A Bader charge is not an oxidation state: in a salt it's usually smaller, and in an alloy it also counts how the atoms share the space.", "Our own script averages the atoms' charges, and gives any maximum of the density on a bond between two like atoms of a non-metal or metalloid to those atoms.", "Electrons between the atoms, as in an electride, count as an atom's unless the density has a maximum there.", "The values leave out spin–orbit coupling.", "The remaining notes are on the crystal's structure and ground state.", "r²SCAN puts the magnetic metals Cr, Fe and Co too low in energy beside many of their compounds, so one that has been made can seem unstable, most of all where that element is among its competing phases.", "r²SCAN can give a metal moments that are too large, or that the real one lacks, and can choose the wrong order."], "structure": {"cell": {"a": 4.194, "b": 5.919, "c": 12.575}, "sites": [["V", "4g", 0, 0.2549, 0], ["V", "8l", 0, 0.2475, 0.3313], ["W", "2b", 0, 0.5, 0.5], ["Fe", "2c", 0.5, 0.5, 0], ["Fe", "4i", 0, 0, 0.1676], ["Fe", "4j", 0.5, 0, 0.3322]], "relaxed_in": "r²SCAN", "starting_structure": "a calculated one from the Alexandria database"}, "values": {"mean_charges_e": {"V": 0.78, "W": -1.06, "Fe": -0.73}, "charges_of_unlike_sites_e": {"Fe1": -0.67, "Fe2": -0.68, "Fe3": -0.81}, "mean_basin_volumes_Å3": {"V": 10.7, "W": 19.4, "Fe": 14.6}}, "ground_state": {"method": "r²SCAN", "program": "our DFT code", "energy_above_hull_meV_per_atom": 63, "magnetic_order": "ferrimagnetic"}, "run_times": {"this_property": ["Our DFT code, r²SCAN single point with Bader charges (12 atoms, 560 k-points, spin-polarised): 52 s on 16 vCPUs (AMD EPYC)."]}}